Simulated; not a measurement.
{"formula": "GaPO4", "space_group": "P3_121", "property": "quasiparticle band gap", "method": {"name": "G₀W₀ from r²SCAN, without phonons or spin–orbit coupling, but for the values that name the coupling", "program": "dft", "known_error": "In our tests on 11 crystals to which it gave over 7 eV, G₀W₀ from r²SCAN missed the measured band gap by 0.45 eV on average and by up to 0.9, and was too wide in all five oxides and too narrow in three of four fluorides."}, "notes": ["For the gap with spin–orbit coupling, each band edge is moved as the coupling moves it in r²SCAN.", "Excitons absorb light below this gap: by some tens of meV in a covalent semiconductor, by up to several tenths of an eV in an oxide, and by 1 to 4 eV where molecular ions or separate groups, such as NO₂⁻ or VO₄³⁻, hold them.", "The DFT code gives the quasiparticle levels, and our own scripts extrapolate them in plane waves and k-points and interpolate them onto a denser mesh of k-points."], "caution": "Some of these results are doubtful; see the notes after them.", "structure": {"cell": {"a": 4.904, "c": 11.082}, "sites": [["Ga", "3a", 0.4561, 0, "1/3"], ["P", "3b", 0.4559, 0, "5/6"], ["O", "6c", 0.0886, 0.6808, 0.2746], ["O", "6c", 0.1343, 0.7259, 0.7951]], "relaxed_in": "r²SCAN", "starting_structure": "a measured one from the Crystallography Open Database"}, "values": {"band_gap_eV": 8.31, "gap_type": "indirect", "valence_top_at": "M", "conduction_bottom_at": "Γ", "least_direct_gap_eV": 8.45, "least_direct_gap_at": "Γ", "numerical_error_eV": 0.08, "quasiparticle_weight_at_valence_top": 0.81, "quasiparticle_weight_at_conduction_bottom": 0.86, "gap_between_the_same_states_in_r²SCAN_eV": 5.42, "gap_between_the_same_states_with_bare_exchange_eV": 15.6, "band_gap_with_spin_orbit_eV": 8.31, "least_direct_gap_with_spin_orbit_eV": 8.45}, "measured": ["Measured: band gap 7.1 eV."], "ground_state": {"method": "r²SCAN", "program": "dft", "energy_above_hull_meV_per_atom": 0, "band_gap_eV": 5.41, "magnetic_order": "none"}, "notes_on_the_results": {"notes": ["In r²SCAN the valence-band top is at K, where G₀W₀'s band is too near its own top to tell which is higher.", "On 36 k-points, with the screening and the empty bands cut off at 100 eV, G₀W₀'s gap is an unconverged 7.85 eV. Extrapolating the mesh, from 9 and 36 points, changes that by −0.02 eV. Extrapolating the basis, by runs with harder PAW files and cutoffs of up to 260 eV on a coarser mesh, and by a remainder that is fitted to higher cutoffs in small cells, changes it by +0.48 eV. The numerical error is about ±0.08 eV, mostly from the basis.", "Leaving out phonons usually makes so wide a gap wider than the real one, but G₀W₀ itself can fall short here, and the two errors then partly cancel: against measured gaps with the phonons' narrowing removed, G₀W₀ from r²SCAN was 0.3 eV too narrow in MgO and 0.9 in LiF.", "Spin–orbit coupling changes r²SCAN's gap by under 0.02 eV."]}, "run_times": {"this_property": ["G₀W₀@r²SCAN quasiparticle energies with their ground state, 4 runs (18 atoms): from 12 s (3 k-points, 587 bands, 100 eV screening cutoff) to 56 s (3 k-points, 1,186 bands, 165 eV screening cutoff) on 4 vCPUs (AMD EPYC), summing to 1.9 min.", "G₀W₀@r²SCAN quasiparticle energies with their ground state, 2 runs (18 atoms): 18 s (36 k-points, 587 bands, 100 eV screening cutoff) and 49 s (3 k-points, 2,272 bands, 260 eV screening cutoff) on 16 vCPUs (AMD EPYC).", "r²SCAN single point with band energies (18 atoms, 50 k-points, bands at 5 k-points): 10 s on 4 vCPUs (Intel Xeon 6975P-C).", "r²SCAN+SOC single point with band energies (18 atoms, 50 k-points, with a search for the band edges over many further k-points): 13 s on 16 vCPUs (AMD EPYC).", "r²SCAN single point with band energies (18 atoms, 50 k-points, bands at 1 k-point): 8 s on 4 vCPUs (AMD EPYC).", "Together these used 30 vCPU-minutes."]}}